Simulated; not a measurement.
{"material": "amorphous SiO₂/largely crystalline HfO₂ with an oxide layer of La", "family": "dipole layers between amorphous silica and largely crystalline hafnia", "design": {"dopant": "La", "codopant": null, "share": 50}, "added_cations_1e14_per_cm2": {"La": 7.26}, "method": "Learned potentials made this structure. NEP89 quenched the two films, and PET-MAD relaxed them, and then, with every mass set to 25 u, melted the middle of the stack at 5000 K, held it at 3200 K for 4.5 ps, cooled it to 1400 K in 9 ps and then to 100 K, and relaxed it. r²SCAN at 500 eV (PAW, Γ point, dipole correction) then relaxed it for up to 12 steps, towards 0.12 eV/Å. Atoms tagged 0 stayed where the potentials put them, and those tagged 2 moved as one body. The undoped stacks' and crystalline oxides' values were calculated beforehand in the DFT code, with the same PAW files. A threshold shift is the vacuum step of a blank, which is the same stack with a layer of HfO₂, less this stack's.", "check_against_measurements": "This method missed its check: for six elements, differences between mean shifts were 0.32 V off, where 0.25 was allowed and predicting no change gives 0.44. That supports a large change's direction, and not its size. The other quantities are unchecked.", "limits": "There is no silicon channel, gate metal or fixed charge, and the layer was put at the interface by hand. The potentials have no explicit long-range electrostatics. PET-MAD's energies favour large dipoles more than r²SCAN's do, so it probably exaggerates differences between layers. The slab's free faces can set its gap. The melt's height is fixed by an assumed volume for each oxide, which the added thickness mostly repeats.", "note": "This is one small glass. Its step scatters from glass to glass by 0.6 to 1.2 V, depending on the layer, so only the mean of many is a prediction. A state's shares are as the DFT code divides it among the atoms, and another division would give other shares.", "zero_of_the_shifts": "The blank only adds HfO₂ to HfO₂, which should shift nothing, yet its vacuum step lies 0.26 ± 0.05 V from that of the stack with no layer, for an unknown cause. So the zero of these shifts is unsure by about that much, and those from the blank were mostly more negative than the measured ones.", "threshold_shift_of_all_cells_V": {"mean": -0.573, "standard_error": 0.06, "cells": 127, "mean_from_the_stack_with_no_layer": -0.309}, "r2SCAN": {"vacuum_step_hafnia_less_silica_eV": -0.825, "slab_gap_eV": 4.436, "highest_filled_state_shares": {"O": 0.96, "Si": 0.0, "Hf": 0.04, "La": 0.0}, "lowest_empty_state_shares": {"O": 0.41, "Si": 0.0, "Hf": 0.56, "La": 0.03}, "threshold_shift_V": -0.091, "largest_force_left_eV_per_angstrom": 0.098, "dopants": {"La": {"effective_coordination_number": 5.3, "oxygen_bond_angstrom": 2.424, "share_of_its_oxygens_on_Si": 0.52, "share_of_its_oxygens_on_Hf": 0.61}}, "Si_O_Si_bridges": 40, "oxygens_on_one_Si": 16, "O_O_bonds": 0}, "structure_from_the_learned_potentials": {"cell_angstrom": [10.5, 10.5, 30.0], "elements": "O O O O O O O O O O Si O O Si O Si O Si Si Si O O Si O Si Si O O O O O O O O O Si Si Si Si O O O O Si Si Si Si O O O O O O Si O Si Si Si O Si Si O O O Si O O O O O O O O O Hf O O Hf O O O O Hf Hf O Hf Hf O O O O O O O Hf Hf Hf O O O Hf O O O O Hf O O O O O Hf Hf O O O O Hf O O O Hf Hf O O Hf Hf O O O Hf O Hf O O Hf Hf O Hf O Hf O O O O La O La O O O O La O O La O O La O O La La La", "tags": "11111101011001100110110011000111111010000000110010101101010001010100000021221212222211112112111112211221111222121222221121212211222221111121221111111111111111111111", "positions_angstrom": [[9.789, 3.745, 10.465], [7.932, 3.53, 17.122], [8.455, 9.429, 10.35], [0.121, 10.38, 11.167], [5.692, 2.493, 16.223], [8.829, 3.06, 19.856], [4.453, 9.65, 6.957], [3.582, 7.623, 17.226], [8.537, 1.467, 6.508], [9.298, 6.148, 11.387], [2.822, 6.818, 13.912], [7.376, 3.233, 5.195], [0.946, 4.693, 7.197], [2.984, 5.262, 11.542], [5.777, 0.26, 10.871], [6.876, 3.673, 9.118], [5.668, 2.308, 6.72], [8.577, 0.617, 14.039], [0.871, 3.352, 10.518], [7.638, 4.477, 6.236], [7.476, 4.721, 10.185], [6.989, 2.12, 9.584], [7.037, 1.801, 5.98], [3.736, 7.984, 9.016], [0.454, 0.959, 12.356], [9.778, 10.055, 9.734], [4.227, 7.091, 6.609], [0.634, 2.072, 6.788], [2.06, 8.692, 7.09], [5.133, 9.301, 12.905], [2.43, 6.574, 12.359], [5.284, 7.402, 11.111], [7.329, 0.184, 13.079], [1.098, 2.226, 11.619], [6.985, 7.318, 13.077], [10.15, 5.696, 7.22], [5.501, 7.704, 12.691], [1.544, 3.213, 7.526], [5.978, 0.838, 9.367], [6.539, 0.26, 5.603], [0.088, 8.867, 8.922], [5.784, 6.479, 8.585], [7.687, 3.846, 7.734], [4.573, 2.698, 7.846], [5.066, 6.967, 17.537], [4.665, 6.86, 9.72], [0.469, 8.68, 7.34], [9.09, 5.178, 6.095], [3.7, 5.646, 10.138], [5.279, 3.87, 8.76], [4.473, 7.053, 13.793], [10.352, 9.984, 6.564], [1.554, 4.655, 11.114], [5.784, 0.279, 12.494], [9.738, 0.863, 8.695], [7.253, 2.852, 15.836], [5.798, 6.813, 6.978], [9.051, 5.187, 10.14], [4.536, 1.378, 8.802], [9.944, 0.983, 7.094], [3.575, 8.362, 7.426], [6.199, 8.135, 17.603], [6.461, 5.6, 6.149], [3.923, 4.372, 12.471], [6.073, 9.755, 6.82], [9.397, 9.766, 14.385], [9.519, 5.755, 8.714], [6.605, 8.215, 6.668], [3.15, 3.108, 7.185], [6.627, 10.364, 8.235], [1.504, 2.949, 9.114], [10.481, 7.232, 6.823], [4.703, 1.323, 22.988], [9.616, 8.229, 20.258], [1.201, 8.044, 24.377], [1.198, 9.298, 22.794], [6.723, 8.212, 20.481], [6.45, 5.459, 23.277], [4.866, 1.273, 13.329], [1.203, 6.572, 22.99], [6.449, 4.085, 24.747], [8.197, 9.3, 22.794], [9.95, 5.461, 23.277], [4.702, 2.792, 24.379], [2.76, 2.974, 16.424], [1.286, 1.173, 20.208], [9.888, 9.534, 18.684], [5.436, 0.86, 18.816], [8.2, 6.575, 22.987], [8.455, 5.76, 19.112], [8.102, 10.471, 19.145], [1.204, 4.047, 22.797], [4.024, 0.002, 16.623], [1.382, 9.642, 16.589], [0.175, 8.329, 15.512], [1.067, 7.378, 20.755], [2.839, 9.44, 17.981], [2.952, 1.645, 24.805], [2.95, 4.086, 24.756], [4.898, 6.272, 19.053], [8.135, 1.404, 20.682], [9.946, 1.646, 24.804], [2.952, 6.896, 24.805], [6.406, 5.807, 21.163], [10.013, 5.844, 21.236], [4.104, 1.886, 17.489], [7.175, 3.894, 14.568], [6.45, 9.336, 24.753], [8.201, 1.328, 22.979], [4.701, 6.575, 22.986], [4.326, 8.907, 19.58], [9.948, 0.21, 23.278], [4.822, 1.65, 20.616], [6.449, 6.894, 24.804], [9.95, 6.896, 24.803], [4.707, 9.299, 22.792], [4.698, 4.047, 22.796], [2.95, 0.21, 23.277], [2.947, 6.81, 21.22], [9.987, 0.592, 21.127], [1.2, 1.323, 22.994], [4.827, 7.3, 20.809], [4.702, 8.044, 24.377], [0.054, 0.914, 18.477], [2.951, 9.337, 24.746], [8.2, 2.794, 24.373], [6.251, 9.547, 19.071], [1.229, 3.082, 20.152], [8.201, 4.052, 22.791], [6.455, 1.643, 24.802], [8.2, 8.044, 24.378], [9.949, 4.088, 24.749], [6.453, 0.207, 23.277], [3.024, 0.762, 21.192], [9.358, 8.544, 17.09], [10.333, 4.389, 19.724], [8.202, 6.875, 20.763], [9.566, 1.542, 13.093], [1.2, 2.796, 24.381], [0.689, 6.722, 16.565], [2.951, 5.458, 23.282], [9.946, 9.337, 24.75], [1.154, 6.072, 19.334], [6.481, 2.742, 20.851], [8.163, 1.515, 15.347], [3.318, 10.223, 14.456], [2.729, 5.565, 14.911], [2.342, 5.411, 17.321], [9.576, 6.868, 14.389], [1.421, 0.457, 13.514], [2.647, 0.914, 18.601], [1.371, 9.054, 19.46], [8.872, 8.276, 12.319], [6.351, 0.274, 21.123], [2.016, 8.143, 14.367], [9.158, 4.652, 13.366], [0.2, 4.201, 17.76], [10.085, 3.978, 15.169], [4.677, 4.198, 14.576], [4.354, 3.09, 19.155], [5.295, 5.647, 16.626], [6.51, 4.257, 19.135], [9.113, 5.72, 16.676], [0.352, 2.282, 16.534]]}, "structure_after_r2SCAN": {"cell_angstrom": [10.5, 10.5, 30.0], "elements": "O O O O O O O O O O Si O O Si O Si O Si Si Si O O Si O Si Si O O O O O O O O O Si Si Si Si O O O O Si Si Si Si O O O O O O Si O Si Si Si O Si Si O O O Si O O O O O O O O O Hf O O Hf O O O O Hf Hf O Hf Hf O O O O O O O Hf Hf Hf O O O Hf O O O O Hf O O O O O Hf Hf O O O O Hf O O O Hf Hf O O Hf Hf O O O Hf O Hf O O Hf Hf O Hf O Hf O O O O La O La O O O O La O O La O O La O O La La La", "tags": "11111101011001100110110011000111111010000000110010101101010001010100000021221212222211112112111112211221111222121222221121212211222221111121221111111111111111111111", "positions_angstrom": [[9.738, 3.687, 10.401], [7.989, 3.515, 16.879], [8.497, 9.494, 10.388], [0.249, 10.397, 11.123], [5.821, 2.322, 16.062], [8.993, 2.841, 19.568], [4.453, 9.65, 6.957], [3.673, 7.42, 16.989], [8.537, 1.467, 6.508], [9.329, 6.083, 11.364], [2.902, 6.69, 13.758], [7.376, 3.233, 5.195], [0.946, 4.693, 7.197], [2.971, 5.204, 11.364], [5.769, 0.249, 10.852], [6.876, 3.673, 9.118], [5.668, 2.308, 6.72], [8.592, 0.515, 13.945], [0.833, 3.365, 10.488], [7.638, 4.477, 6.236], [7.457, 4.73, 10.179], [6.99, 2.121, 9.584], [7.037, 1.801, 5.98], [3.736, 7.984, 9.016], [0.462, 0.98, 12.33], [9.82, 10.074, 9.744], [4.227, 7.091, 6.609], [0.634, 2.072, 6.788], [2.06, 8.692, 7.09], [5.075, 9.28, 12.813], [2.574, 6.554, 12.179], [5.251, 7.284, 11.094], [7.284, 0.121, 13.068], [1.066, 2.304, 11.65], [7.004, 7.402, 13.013], [10.15, 5.696, 7.22], [5.503, 7.688, 12.643], [1.544, 3.213, 7.526], [5.978, 0.838, 9.367], [6.539, 0.26, 5.603], [0.088, 8.867, 8.922], [5.784, 6.479, 8.585], [7.687, 3.846, 7.734], [4.573, 2.698, 7.846], [5.156, 6.732, 17.242], [4.632, 6.821, 9.684], [0.469, 8.68, 7.34], [9.09, 5.178, 6.095], [3.635, 5.591, 9.944], [5.279, 3.87, 8.76], [4.521, 7.015, 13.751], [10.352, 9.984, 6.564], [1.463, 4.715, 11.031], [5.758, 0.251, 12.468], [9.738, 0.863, 8.695], [7.341, 2.738, 15.641], [5.798, 6.813, 6.978], [9.035, 5.158, 10.112], [4.536, 1.378, 8.802], [9.944, 0.983, 7.094], [3.575, 8.362, 7.426], [6.312, 7.88, 17.239], [6.461, 5.6, 6.149], [3.889, 4.221, 12.207], [6.073, 9.755, 6.82], [9.461, 9.691, 14.254], [9.519, 5.755, 8.714], [6.605, 8.215, 6.668], [3.15, 3.108, 7.185], [6.627, 10.364, 8.235], [1.504, 2.949, 9.114], [10.481, 7.232, 6.823], [4.886, 1.062, 22.703], [9.807, 8.022, 20.087], [1.384, 7.783, 24.092], [1.382, 9.037, 22.509], [6.922, 8.001, 20.087], [6.633, 5.198, 22.992], [4.84, 1.273, 13.281], [1.386, 6.311, 22.705], [6.632, 3.824, 24.462], [8.38, 9.039, 22.51], [10.134, 5.2, 22.992], [4.886, 2.531, 24.094], [2.956, 2.676, 16.074], [1.473, 0.976, 19.976], [10.025, 9.384, 18.562], [5.631, 0.667, 18.568], [8.383, 6.314, 22.702], [8.617, 5.577, 18.856], [8.234, 10.298, 18.884], [1.387, 3.786, 22.512], [4.245, -0.238, 16.453], [1.588, 9.558, 16.289], [0.272, 8.185, 15.367], [1.243, 7.137, 20.494], [2.988, 9.231, 17.769], [3.136, 1.384, 24.52], [3.133, 3.825, 24.471], [5.049, 6.096, 18.792], [8.288, 1.206, 20.427], [10.129, 1.385, 24.52], [3.136, 6.635, 24.52], [6.578, 5.623, 20.897], [10.182, 5.592, 20.96], [4.275, 1.666, 17.284], [7.227, 3.656, 14.295], [6.633, 9.075, 24.468], [8.384, 1.067, 22.694], [4.884, 6.314, 22.701], [4.518, 8.738, 19.289], [10.131, -0.051, 22.993], [5.009, 1.42, 20.375], [6.632, 6.632, 24.519], [10.134, 6.635, 24.518], [4.89, 9.038, 22.507], [4.881, 3.786, 22.511], [3.133, -0.051, 22.992], [3.14, 6.648, 20.947], [10.152, 0.338, 20.831], [1.383, 1.062, 22.709], [5.016, 7.132, 20.538], [4.885, 7.783, 24.092], [0.25, 0.724, 18.24], [3.134, 9.076, 24.461], [8.384, 2.533, 24.088], [6.42, 9.319, 18.682], [1.413, 2.878, 19.932], [8.384, 3.791, 22.506], [6.638, 1.382, 24.517], [8.383, 7.783, 24.093], [10.132, 3.826, 24.464], [6.636, -0.054, 22.992], [3.209, 0.512, 20.93], [9.506, 8.413, 16.963], [10.511, 4.144, 19.446], [8.379, 6.668, 20.504], [9.497, 1.476, 12.949], [1.384, 2.535, 24.097], [0.846, 6.607, 16.4], [3.135, 5.197, 22.997], [10.129, 9.076, 24.465], [1.341, 5.833, 19.083], [6.651, 2.534, 20.595], [8.266, 1.38, 15.289], [3.277, 10.082, 14.388], [2.761, 5.362, 14.644], [2.496, 5.19, 17.058], [9.659, 6.766, 14.288], [1.387, 0.588, 13.567], [2.81, 0.711, 18.375], [1.54, 8.844, 19.228], [8.923, 8.196, 12.272], [6.535, 0.054, 20.87], [2.039, 7.996, 14.183], [9.252, 4.394, 13.182], [0.393, 3.951, 17.497], [10.203, 3.755, 14.948], [4.627, 3.78, 14.288], [4.495, 2.87, 18.932], [5.239, 5.366, 16.378], [6.632, 4.072, 18.878], [9.283, 5.567, 16.488], [0.567, 1.994, 16.224]]}, "run_times": ["melt and quench of 2 cells with the learned potential PET-MAD, 64 runs (164 atoms): 2,375 to 5,383 s each on 4 vCPUs (AMD EPYC, Intel Xeon).", "r²SCAN relaxation, 128 runs (164 atoms): 133 to 978 s each on 16 vCPUs (AMD EPYC, Intel Xeon).", "HSE06 single point, 4 runs (164 atoms): 462 to 799 s each on 16 vCPUs (AMD EPYC, Intel Xeon)."]}